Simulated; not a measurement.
{"formula": "Zn2Sn2As3P", "space_group": "C2", "property": "pair of antisites", "of": {"defect": "Sn and Zn on each other's sites", "charge": 0}, "method": {"name": "r²SCAN+rVV10 supercell, relaxed in a fixed cell", "program": "dft", "known_error": "It wasn't checked against measurement; in our tests larger cells changed it by up to 0.52 eV, and may change it by more where the two atoms aren't neighbours or leave their sites."}, "notes": ["Two nearby atoms of unlike elements, from among As, Sn and Zn, were exchanged in a supercell of 64 atoms that repeats every 11.6 Å, and all atoms were relaxed in the fixed cell.", "Only the neutral defect was calculated, though in a crystal with a gap a charged one may cost less.", "An element's sites are numbered in the order in which the structure lists them.", "The values leave out spin–orbit coupling."], "caution": "The crystal's structure or ground state is in some doubt; see the notes after the results.", "structure": {"cell": {"a": 12.968, "b": 5.792, "c": 5.775, "beta": 116.44}, "sites": [["Zn", "4c", 0.1206, 0, 0.8604], ["Sn", "4c", 0.1244, 0.4877, 0.3776], ["As", "2a", 0, 0.7662, 0], ["As", "4c", 0.2499, 0.7416, 0.7769], ["P", "2b", 0, 0.2252, 0.5]], "relaxed_in": "r²SCAN+rVV10", "starting_structure": "a calculated one from the Open Quantum Materials Database"}, "values": {"energy_to_exchange_two_nearby_atoms_eV": 0.68}, "ground_state": {"method": "r²SCAN+rVV10", "program": "dft", "energy_above_hull_meV_per_atom": 2, "magnetic_order": "none"}, "notes_on_the_results": {"notes": ["The cheapest pair is Sn–Zn (4.09 Å), whose exchange takes 0.68 eV.", "The mean distance to the atoms that were nearest to each site goes from 2.59 to 2.43 Å with Zn on Sn's site (3 As and 1 P, which end at 2.34 to 2.50 Å) and from 2.43 to 2.60 Å with Sn on Zn's site (3 As and 1 P).", "The crystal's gap in r²SCAN+rVV10 is 0.58 eV, and the swap leaves no level deep in it, and no free electrons or holes.", "A learned potential (PET-OMat) gave DFT its first guesses, and found no other low minimum by pushing the atoms around this pair, leaving aside any in which it goes back. Also relaxed: Sn–Zn (4.20 Å), 0.02 eV higher; Sn–Zn (4.11 Å), 0.02 eV higher; Sn–Zn (4.17 Å), 0.02 eV higher; Sn–Zn (3.98 Å), 0.04 eV higher; Sn–Zn (4.01 Å), 0.04 eV higher; As1–Sn (2.61 Å), 1.15 eV higher. Further pairs were relaxed only with that potential, which puts As2–Sn (2.60 Å), As1–Zn (2.46 Å) and As2–Zn (2.45 Å) higher, though it can misrank them.", "The remaining notes are on the crystal's structure and ground state.", "At its size, the gap in r²SCAN+rVV10 is typically 20 to 40% too narrow, by our tests, and can be under half the real one."]}, "run_times": {"this_property": ["The learned potential PET-OMat, relaxations of a supercell with an antisite pair (64 atoms, 10 defect positions): 27 s on 16 vCPUs (AMD EPYC).", "r²SCAN+rVV10 relaxation in a fixed cell, 8 runs (64 atoms, 6 k-points): from 44 s to 2.8 min (both of those: 4 steps) on 16 vCPUs (Intel Xeon), summing to 9.7 min.", "r²SCAN+rVV10 single point, 20 runs (64 atoms): from 53 s (6 k-points, spin-polarised) to 4.8 min (36 k-points) on 16 vCPUs (Intel Xeon), summing to 35 min.", "r²SCAN+rVV10 single point, 2 runs (8 atoms): 13 s (48 k-points) and 66 s (288 k-points) on 4 vCPUs (Intel Xeon).", "Together these used 12 vCPU-hours.", "Its runs, timed or not, include those on the perfect crystal."]}}